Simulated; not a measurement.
{"material": "ZrO2 with Zn on 3.12% of the cation sites and Mo on 3.12% of the cation sites, stress-free", "series": ["Fluorite oxides with 1 Zn on cation sites and 1 Mo on cation sites, in a cell of 32 formula units, stress-free: the host changes", "ZrO2 with 1 X on cation sites and 1 Mo on cation sites, in a cell of 32 formula units, stress-free: the element X changes", "ZrO2 with n Zn on cation sites and n Mo on cation sites, in a cell of 32 formula units, stress-free: the number n changes"], "method": "Plane-wave PAW DFT in our DFT code, with static nuclei, in a neutral periodic cell of 32 formula units, Zr30ZnMoO64. Structures were searched with the learned potential PET-MAD, which also proposed the steps, and relaxed on r²SCAN+rVV10's forces at the k-point (¼, ¼, ¼). Values in r²SCAN, PBEsol and LDA are each relaxed again in that functional, on its own lattice, and HSE06's are single points on the r²SCAN+rVV10 structures. Energies, gaps and charges are taken on four k-points that include Γ, after a search for lower electronic states, which also tries spin in the main method, and in the others if the gap is narrow. A gap is between the last filled and the first empty level there, a defect's included. The smooth cutoff is centred at 570 eV, or 510 eV in HSE06. The cell's edges are free and its angles held, but for the monoclinic phase's own. The polar phase's long axis is a, its polar and spacer layers alternate along b, and its polar axis is c. Space groups are those of the pure oxides. Each phase was tested for a plateau by relaxing its atoms further, towards 0.001 eV/Å, and then its cell if they moved, and any fall of over 0.5 meV per formula unit was kept. The cations are in one fixed quasi-random arrangement. Coordinations are Hoppe's effective ones, with their weighted bond lengths. The search for the tetragonal phase leans against forms in which Hf and Zr lose their eighth bond, and of two searches for a sevenfold phase, one that keeps it whole is preferred to one that half collapses. Two cells' levels are lined up by the mean electrostatic potential at their O atoms. There is no vibrational, surface or interface energy.", "known_errors": ["The checks against measurements give mean differences, for r²SCAN+rVV10 unless another method is named. Our marks were set beforehand. A value's is in brackets, and changes between compositions or stresses have to be within 50% of their size, with 80% going the right way.", "The polar phase's lattice constants, against measured ones of HfO2 with Ce, Y or Zr and of ZrO2: 0.6% off on 16 values (mark 1%). This met our marks.", "The HSE06 gap, against a film of Hf0.5Zr0.5O2: 6% too high on 1 value (mark 10%). This met our marks.", "The tetragonal phase's energy over the monoclinic's at 0 K, against the heats of that change in hot HfO2 and ZrO2: 28% too high on 2 values (mark 30%); the change is 98% off. This missed our marks.", "Whether the dopants with which one lab found a high remanent polarisation (Y, La, Sr, Ba, Nd, Sm and Er) favour polar over monoclinic HfO2, at 6.25%, more than those with a low one (Al, Ga, In, Mg, Co and Ni): 42 of 42 pairs go the right way. This met our marks. The order within either group wasn't tested.", "Which way HfO2's phases move with more Y, Sr, Ba, Mg or Ce, against experiment: 5 of 6 go the right way. This met our marks. The wrong one is Mg's.", "Other dopants weren't checked, nor the effects of vacancies or strain.", "VASP's r²SCAN+rVV10 differs by 6% on 23 energies (of 36 meV per formula unit on average).", "In undoped crystals, on 33 energies (of 47 meV per formula unit on average), the differences from the RPA are 6% for r²SCAN+rVV10, 33% for r²SCAN, 13% for PBEsol, 35% for LDA and 50% for HSE06.", "A doped cell's stress-free phases are searched twice, the second time harder. So a lower form may remain.", "Another quasi-random arrangement of the dopants changed 84 energies between phases by 24% on average, and 28 meV per formula unit at most."], "energy_over_the_polar_phase_meV_per_formula_unit": {"monoclinic (P2₁/c)": {"r²SCAN+rVV10": -30.9, "r²SCAN": -45.7, "PBEsol": -48.4, "LDA": -36.2, "HSE06": -56.4, "methods_agree_on_the_sign": "yes"}, "antipolar orthorhombic (Pbca)": {"r²SCAN+rVV10": -12.8, "r²SCAN": -7.7, "PBEsol": -10.4, "LDA": -13.3, "HSE06": -4.4, "methods_agree_on_the_sign": "yes"}, "tetragonal (P4₂/nmc)": {"r²SCAN+rVV10": 6.1, "r²SCAN": 8.5, "PBEsol": 8.3, "LDA": -4.1, "HSE06": 7.9, "methods_agree_on_the_sign": "no"}}, "lowest_of_these": {"r²SCAN+rVV10": "monoclinic", "r²SCAN": "monoclinic", "PBEsol": "monoclinic", "LDA": "monoclinic", "HSE06": "monoclinic"}, "r²SCAN+rVV10_over_the_polar_phase_in_two_other_quasi_random_arrangements_searched_once_meV_per_formula_unit": [{"monoclinic": -35.5, "antipolar": -15.7, "tetragonal": 3.3}, {"monoclinic": -31.0, "antipolar": -8.2, "tetragonal": 5.3}], "changes": {"from": "ZrO2, stress-free", "the monoclinic (P2₁/c) phase's energy over the polar phase's, in meV per formula unit": {"r²SCAN+rVV10": 3.3, "r²SCAN": 4.7, "PBEsol": 4.3, "LDA": 3.3, "HSE06": 6.3, "methods_agree_on_the_sign": "yes"}, "the antipolar orthorhombic (Pbca) phase's energy over the polar phase's, in meV per formula unit": {"r²SCAN+rVV10": 1.0, "r²SCAN": 2.3, "PBEsol": 0.8, "LDA": -0.1, "HSE06": 3.0, "methods_agree_on_the_sign": "too close to tell"}, "the tetragonal (P4₂/nmc) phase's energy over the polar phase's, in meV per formula unit": {"r²SCAN+rVV10": -20.7, "r²SCAN": -21.9, "PBEsol": -17.7, "LDA": -14.2, "HSE06": -23.8, "methods_agree_on_the_sign": "yes"}, "the polar phase's gap, in eV": {"r²SCAN+rVV10": -2.29, "r²SCAN": -2.25, "PBEsol": -2.02, "LDA": -2.09, "HSE06": -2.42, "methods_agree_on_the_sign": "yes"}, "the polar phase's last filled and first empty levels, in eV": {"HSE06": [0.13, -2.29]}}, "phases": {"polar orthorhombic (Pca2₁)": {"search": "PET-MAD relaxed 51 starts, of which 51 kept this phase, and r²SCAN+rVV10 refined 2.", "r²SCAN+rVV10": {"a_b_c_A": [5.269, 5.052, 5.078], "volume_per_cation_site_A3": 33.79, "by_element": {"Zn": {"coordination": 5.4, "bond_A": 2.128, "bader_charge_e": 1.41}, "Zr": {"coordination": 6.7, "bond_A": 2.142, "bader_charge_e": 2.69}, "Mo": {"coordination": 5.9, "bond_A": 1.954, "bader_charge_e": 2.85}, "O": {"coordination": 3.3, "bond_A": 2.131, "bader_charge_e": -1.33}}, "mean_anion_shifts_from_fluorite_A": {"tetragonal_along_a": 0.363, "polar_along_c": 0.28, "antipolar_along_c": 0.278}, "rms_shift_from_the_pure_phase_A": 0.07}, "r²SCAN": {"a_b_c_A": [5.289, 5.064, 5.093]}, "PBEsol": {"a_b_c_A": [5.254, 5.042, 5.066]}, "LDA": {"a_b_c_A": [5.207, 5.007, 5.025]}, "gap_eV": {"r²SCAN+rVV10": 2.11, "r²SCAN": 2.15, "PBEsol": 1.85, "LDA": 1.81, "HSE06": 3.1}}, "monoclinic (P2₁/c)": {"search": "PET-MAD relaxed 51 starts, of which 51 kept this phase, and r²SCAN+rVV10 refined 2.", "r²SCAN+rVV10": {"a_b_c_A": [5.28, 5.116, 5.22], "angles_deg": [90.0, 90.0, 99.0], "volume_per_cation_site_A3": 34.81, "by_element": {"Zn": {"coordination": 5.6, "bond_A": 2.131, "bader_charge_e": 1.42}, "Zr": {"coordination": 6.7, "bond_A": 2.139, "bader_charge_e": 2.68}, "Mo": {"coordination": 5.9, "bond_A": 1.955, "bader_charge_e": 2.84}, "O": {"coordination": 3.4, "bond_A": 2.13, "bader_charge_e": -1.32}}}, "r²SCAN": {"a_b_c_A": [5.328, 5.144, 5.211], "angles_deg": [90.0, 90.0, 99.3]}, "PBEsol": {"a_b_c_A": [5.288, 5.118, 5.199], "angles_deg": [90.0, 90.0, 99.5]}, "LDA": {"a_b_c_A": [5.229, 5.073, 5.169], "angles_deg": [90.0, 90.0, 99.4]}, "gap_eV": {"r²SCAN+rVV10": 2.0, "r²SCAN": 2.01, "PBEsol": 1.73, "LDA": 1.69, "HSE06": 3.02}, "last_filled_and_first_empty_levels'_shifts_from_the_polar_phase_eV": {"HSE06": [-0.02, -0.09]}}, "antipolar orthorhombic (Pbca)": {"search": "PET-MAD relaxed 51 starts, of which 51 kept this phase, and r²SCAN+rVV10 refined 2.", "r²SCAN+rVV10": {"a_b_c_A": [5.248, 5.023, 5.078], "volume_per_cation_site_A3": 33.46, "by_element": {"Zn": {"coordination": 5.8, "bond_A": 2.152, "bader_charge_e": 1.42}, "Zr": {"coordination": 6.8, "bond_A": 2.146, "bader_charge_e": 2.69}, "Mo": {"coordination": 6.3, "bond_A": 1.974, "bader_charge_e": 2.84}, "O": {"coordination": 3.4, "bond_A": 2.134, "bader_charge_e": -1.33}}}, "r²SCAN": {"a_b_c_A": [5.257, 5.037, 5.093]}, "PBEsol": {"a_b_c_A": [5.236, 5.014, 5.067]}, "LDA": {"a_b_c_A": [5.198, 4.977, 5.025]}, "gap_eV": {"r²SCAN+rVV10": 2.07, "r²SCAN": 2.1, "PBEsol": 1.82, "LDA": 1.79, "HSE06": 3.1}, "last_filled_and_first_empty_levels'_shifts_from_the_polar_phase_eV": {"HSE06": [-0.03, -0.03]}}, "tetragonal (P4₂/nmc)": {"search": "PET-MAD relaxed 51 starts, of which 51 kept this phase, and r²SCAN+rVV10 refined 2.", "r²SCAN+rVV10": {"a_b_c_A": [5.203, 5.081, 5.081], "volume_per_cation_site_A3": 33.58, "by_element": {"Zn": {"coordination": 4.6, "bond_A": 2.064, "bader_charge_e": 1.4}, "Zr": {"coordination": 6.6, "bond_A": 2.15, "bader_charge_e": 2.7}, "Mo": {"coordination": 4.0, "bond_A": 1.803, "bader_charge_e": 2.82}, "O": {"coordination": 3.2, "bond_A": 2.127, "bader_charge_e": -1.33}}, "rms_shift_from_the_pure_phase_A": 0.13, "share_of_Hf_and_Zr_with_eight_bonds_of_those_that_vacancies_allow": 1}, "r²SCAN": {"a_b_c_A": [5.231, 5.092, 5.092]}, "PBEsol": {"a_b_c_A": [5.181, 5.069, 5.07]}, "LDA": {"a_b_c_A": [5.11, 5.03, 5.034]}, "gap_eV": {"r²SCAN+rVV10": 2.55, "r²SCAN": 2.57, "PBEsol": 2.28, "LDA": 2.23, "HSE06": 3.6}, "last_filled_and_first_empty_levels'_shifts_from_the_polar_phase_eV": {"HSE06": [-0.18, 0.33]}}, "non-polar orthorhombic (Pbcn)": {"search": "PET-MAD relaxed 51 starts, of which 50 kept this phase, and r²SCAN+rVV10 refined 2.", "not_found": "In r²SCAN+rVV10 it relaxed to a structure nearer to the tetragonal phase. It ended 0.13 Å rms from the pure tetragonal phase, with 0 atoms over 0.7 Å from its sites, and 5% of the way to the antipolar phase. That end lies at +6.1 meV per formula unit from the polar phase."}}, "r²SCAN+rVV10_structure_of_the_polar_phase": {"cell_A": [[10.537, 0.0, 0.0], [0.0, 10.104, 0.0], [0.0, 0.0, 10.155]], "fractional_positions": {"Zn": "0.0133 0.9962 0.0089", "Zr": "0.0172 0.0096 0.4978; 0.9843 0.2376 0.2456; 0.9862 0.2368 0.7519; 0.0143 0.5087 0.0007; 0.0125 0.5088 0.5022; 0.9831 0.7468 0.2533; 0.9835 0.7470 0.7556; 0.2324 0.0124 0.2459; 0.2302 0.0069 0.7523; 0.2594 0.2368 0.9909; 0.2663 0.2398 0.5001; 0.2341 0.5081 0.7514; 0.2670 0.7474 0.9971; 0.2620 0.7435 0.5023; 0.5140 0.0105 0.0004; 0.5158 0.0056 0.4995; 0.4915 0.2403 0.2541; 0.4847 0.2403 0.7492; 0.5160 0.5083 0.9977; 0.5167 0.5051 0.5020; 0.4845 0.7433 0.2475; 0.4855 0.7408 0.7480; 0.7381 0.0100 0.2458; 0.7355 0.0101 0.7511; 0.7677 0.2397 0.9983; 0.7688 0.2419 0.5004; 0.7345 0.5103 0.2491; 0.7367 0.5084 0.7507; 0.7683 0.7457 0.9985; 0.7640 0.7427 0.5015", "Mo": "0.2318 0.5107 0.2499", "O": "0.1391 0.1594 0.1322; 0.1175 0.1468 0.3765; 0.1344 0.1427 0.6239; 0.1208 0.1487 0.8730; 0.0724 0.4211 0.1926; 0.1899 0.4157 0.4167; 0.0699 0.4065 0.6754; 0.1829 0.4118 0.9326; 0.1467 0.6378 0.1349; 0.1142 0.6419 0.3753; 0.1352 0.6426 0.6276; 0.1150 0.6443 0.8808; 0.0696 0.9094 0.1878; 0.1860 0.9113 0.4293; 0.0672 0.9079 0.6744; 0.1833 0.9081 0.9267; 0.3839 0.1206 0.1250; 0.3668 0.1056 0.3744; 0.3839 0.1069 0.6235; 0.3671 0.1032 0.8739; 0.3108 0.3658 0.1913; 0.4351 0.3377 0.4322; 0.3167 0.3412 0.6787; 0.4296 0.3415 0.9303; 0.3808 0.6027 0.1283; 0.3523 0.6011 0.3670; 0.3848 0.6054 0.6213; 0.3668 0.6074 0.8742; 0.3206 0.8461 0.1751; 0.4338 0.8341 0.4306; 0.3167 0.8390 0.6805; 0.4356 0.8395 0.9302; 0.6353 0.1457 0.1257; 0.6179 0.1430 0.3750; 0.6349 0.1441 0.6247; 0.6120 0.1447 0.8762; 0.5647 0.4087 0.1792; 0.6838 0.4074 0.4272; 0.5677 0.4090 0.6797; 0.6824 0.4095 0.9294; 0.6330 0.6444 0.1251; 0.6102 0.6411 0.3753; 0.6351 0.6421 0.6251; 0.6170 0.6452 0.8745; 0.5655 0.9127 0.1816; 0.6840 0.9099 0.4293; 0.5654 0.9094 0.6784; 0.6812 0.9131 0.9321; 0.8847 0.1051 0.1211; 0.8685 0.1073 0.3721; 0.8856 0.1050 0.6220; 0.8575 0.1178 0.8665; 0.8220 0.3448 0.1779; 0.9369 0.3404 0.4290; 0.8193 0.3429 0.6765; 0.9358 0.3434 0.9307; 0.8883 0.6095 0.1267; 0.8621 0.6063 0.3774; 0.8858 0.6082 0.6273; 0.8663 0.6041 0.8773; 0.8142 0.8384 0.1831; 0.9335 0.8396 0.4317; 0.8146 0.8404 0.6804; 0.9288 0.8416 0.9277"}}, "run_times": ["one phase's search with PET-MAD, and its r²SCAN+rVV10 relaxations in our DFT code, 20 runs (96 atoms): 140 to 483 s each on 8 vCPUs (AMD EPYC, AMD EPYC 9755, Intel Xeon).", "tighter r²SCAN+rVV10 relaxations of the phases in our DFT code, 12 runs (96 atoms): 46 to 80 s each on 8 vCPUs (AMD EPYC 9755).", "r²SCAN+rVV10 single points in our DFT code, with a search for lower electronic states and Bader charges (96 atoms): 1,578 s on 8 vCPUs (AMD EPYC 9755).", "the phases, bands and saddle relaxed again in r²SCAN, in our DFT code, with steps from PET-MAD (96 atoms): 2,720 s on 8 vCPUs (AMD EPYC 9755).", "tighter r²SCAN relaxations of the phases in our DFT code (96 atoms): 247 s on 8 vCPUs (AMD EPYC 9755).", "r²SCAN single points in our DFT code, with a search for lower electronic states (96 atoms): 823 s on 8 vCPUs (AMD EPYC 9755).", "the phases, bands and saddle relaxed again in PBEsol, in our DFT code, with steps from PET-MAD (96 atoms): 1,346 s on 8 vCPUs (AMD EPYC 9755).", "tighter PBEsol relaxations of the phases in our DFT code (96 atoms): 134 s on 8 vCPUs (AMD EPYC 9755).", "PBEsol single points in our DFT code, with a search for lower electronic states (96 atoms): 156 s on 8 vCPUs (AMD EPYC 9755).", "the phases, bands and saddle relaxed again in LDA, in our DFT code, with steps from PET-MAD (96 atoms): 2,628 s on 8 vCPUs (AMD EPYC 9755).", "tighter LDA relaxations of the phases in our DFT code (96 atoms): 137 s on 8 vCPUs (AMD EPYC 9755).", "LDA single points in our DFT code, with a search for lower electronic states (96 atoms): 183 s on 8 vCPUs (AMD EPYC 9755).", "HSE06 single points in our DFT code, with a search for lower electronic states, 2 runs (96 atoms): 59 to 79 s each on one H100.", "r²SCAN+rVV10 single points in our DFT code, with a search for lower electronic states, 3 runs (96 atoms): 165 to 238 s each on 8 vCPUs (AMD EPYC 9755)."]}